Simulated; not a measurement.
{"formula": "V4CrAl", "space_group": "C2/m", "property": "electric field gradients and quadrupole couplings", "method": {"name": "r²SCAN", "program": "dft", "known_error": "In our tests on 74 crystals, none a known magnet or with a U, 83 quadrupole couplings lay typically 10% from the measured ones, but small ones can be far off, and in four salts with nearly degenerate d orbitals Fe's Mössbauer splittings were mostly 1.6 to 3 times too large."}, "notes": ["The gradients are for atoms at rest. Vzz is the tensor's principal value of largest size. A coupling is the size of eQVzz/h, for the isotope's tabulated quadrupole moment Q (Stone, IAEA, INDC(NDS)-0833, 2021). A site's number counts its element's sites in the structure's order.", "The gradients are those of the magnetic state, whose order, uneven filling of the orbitals or slight distortion can give a site a gradient or an asymmetry that the structure's symmetry forbids. Where it makes a site's atoms differ, the largest is given. An NQR line leaves out the hyperfine field of that order, which would split it.", "The remaining notes are on the crystal's structure and ground state.", "r²SCAN puts the magnetic metals Cr, Fe and Co too low in energy beside many of their compounds, so one that has been made can seem unstable, most of all where that element is among its competing phases.", "r²SCAN can give a metal moments that are too large, or that the real one lacks, and can choose the wrong order."], "caution": "Some of these results are doubtful; see the notes after them.", "structure": {"cell": {"a": 8.978, "b": 4.234, "c": 5.231, "beta": 124.66}, "sites": [["V", "4i", 0.3244, 0, 0.1521], ["V", "4i", 0.3424, 0, 0.6593], ["Cr", "2a", 0, 0, 0], ["Al", "2c", 0, 0, 0.5]], "relaxed_in": "r²SCAN", "starting_structure": "a calculated one from the Alexandria database"}, "values": {"sites": {"V1": {"Vzz_1e21_V_per_m2": -2.34, "asymmetry": 0.49, "isotope": "51V", "quadrupole_coupling_size_MHz": 2.94, "highest_NQR_line_MHz": 0.615}, "V2": {"Vzz_1e21_V_per_m2": 2.27, "asymmetry": 0.35, "isotope": "51V", "quadrupole_coupling_size_MHz": 2.85, "highest_NQR_line_MHz": 0.604}, "Cr": {"Vzz_1e21_V_per_m2": 1.96, "asymmetry": 0.65, "isotope": "53Cr", "quadrupole_coupling_size_MHz": 7.1, "highest_NQR_line_MHz": 3.8}, "Al": {"Vzz_1e21_V_per_m2": 0.3, "asymmetry": 0.68, "Vzz_axis": "at 38° to its shortest bond (to Cr)", "isotope": "27Al", "quadrupole_coupling_size_MHz": 1.07, "highest_NQR_line_MHz": 0.3}}}, "ground_state": {"method": "r²SCAN", "program": "dft", "energy_above_hull_meV_per_atom": 107, "magnetic_order": "antiferromagnetic"}, "notes_on_the_results": {"notes": ["By Löwdin's projections, Al's p orbital along the axis of Vzz holds 0.94 electrons, and the two across it 0.95 each on average. These counts move charge from anions to cations, so they compare only between sites with like neighbours, and to about 0.03 electron. In our tests an imbalance of under 0.2 electron followed the gradient poorly.", "At V1, V2 and Cr, a coarser mesh of k-points may change the gradient by up to a quarter, or by 0.04 × 10²¹ V/m² where it is small."]}, "run_times": {"this_property": ["r²SCAN single point with electric field gradients, 2 runs (12 atoms, spin-polarised): 24 s (576 k-points) and 47 s (1,152 k-points) on 16 vCPUs (AMD EPYC).", "r²SCAN single point (12 atoms, 576 k-points, spin-polarised): 39 s on 16 vCPUs (AMD EPYC).", "Together these used 29 vCPU-minutes."]}}